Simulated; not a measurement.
{"formula": "Nb5Se4", "space_group": "I4/m", "property": "dilute substitutional solute", "of": {"solute": "Sr"}, "method": {"name": "r²SCAN supercell, relaxed in a fixed cell and corrected for its strain", "program": "dft", "known_error": "In pure non-magnetic metals, plain r²SCAN missed 22 measured heats of solution by 0.13 eV on average and up to 0.5, 32 changes of volume by 0.6 Å³ and up to 3.8, with transition metals' the worst, and 18 bindings with a vacancy by 0.07 eV and up to 0.2, and all three heats at saturation were 0.3 to 0.7 eV too high; no compound was checked."}, "notes": ["One atom of Sr took the place of one of Se or Nb in a supercell of 54 atoms that repeats every 9.9 Å, and the atoms were relaxed in the fixed cell. Each of three unlike sites was calculated.", "An element's sites are numbered in the order in which the structure lists them."], "values": {"replaces": "Se", "heat_of_solution_from_its_element_eV": 0.48, "chemical_potential_of_the_replaced_atom_for_that_heat_from_its_element_eV": -1.76, "heat_of_solution_at_saturation_eV": 3.47, "change_of_volume_Å3_per_solute_atom": 5.0}, "structure": {"cell": {"a": 9.942, "c": 3.45}, "sites": [["Nb", "2a", 0, 0, 0], ["Nb", "8h", 0.3048, 0.3737, 0], ["Se", "8h", 0.0589, 0.2809, 0]], "relaxed_in": "r²SCAN", "starting_structure": "a calculated one from the Materials Project"}, "ground_state": {"method": "r²SCAN", "program": "dft", "energy_above_hull_meV_per_atom": 12, "magnetic_order": "none"}, "notes_on_the_results": {"notes": ["Its heat of solution on Se is 0.48 eV, counted from fcc Sr (space group Fm-3m, ferromagnetic in r²SCAN, unlike the real metal; the moments lower that metal by about 8 meV per Sr atom). That is for the growth of the host that favours the solute most, with a chemical potential, counted from the element at 0 K, of −1.76 eV for Se, in equilibrium with solid Nb₂Se from the Materials Project and solid Nb₃Se₄ from the Materials Project. The heat would be 0.53 eV on Nb2 and 3.19 eV on Nb1, in the growth that favours each. At saturation the heat on Se is 3.47 eV, with chemical potentials, counted from the elements at 0 K, of −2.99 eV for Sr and −1.76 eV for Se, in equilibrium with solid Nb₂Se from the Materials Project, solid Nb₃Se₄ from the Materials Project and solid SrSe from the Materials Project. The higher the heat at saturation, the less dissolves.", "With the Sr on Se, relaxing moves the nearest atoms: 6 Nb by between 0.11 Å inwards and 0.21 Å outwards. The Sr ends 1.48 Å off the site, and as nearest neighbours has 5 Se at 2.97 to 3.09 Å and 3 Nb at 3.13 to 3.34 Å. By the cell's stress and the host's bulk modulus, each atom of Sr would swell the crystal by 5.0 Å³, or 26% of a mean atom's volume. This state has no moments, and no run started with one on the solute.", "On Nb2 the Sr would change the volume by +17.9 Å³, and has 5 Se at 2.70 to 2.82 Å and 2 Nb at 3.11 Å. On Nb1 it would change the volume by +10.6 Å³, and has 4 Se at 2.89 Å and 8 Nb at 3.03 Å.", "No site between the atoms was calculated. Each cell was relaxed again after the Sr had been pushed 0.3 Å off its place, so that no symmetry could hold it. That gained no more than 0.02 eV. A lower form may still have been missed. Zero-point motion and the entropy of vibrations are left out."]}, "run_times": {"this_property": ["Choice of a supercell: 3 s on 16 vCPUs (AMD EPYC).", "r²SCAN single point (9 atoms, 768 k-points): 27 s on 4 vCPUs (Intel Xeon).", "r²SCAN single point, 8 runs: from 7 s (9 atoms, 768 k-points) to 3.3 min (54 atoms, 128 k-points) on 16 vCPUs (AMD EPYC), summing to 12 min.", "r²SCAN relaxation in a fixed cell, 9 runs (54 atoms, 3×3×3 k-mesh): from 23 s (4 steps) to 2.2 min (11 steps) on 16 vCPUs (AMD EPYC), summing to 13 min.", "Together these used 6.6 vCPU-hours.", "Its runs, timed or not, include those on the perfect crystal, but not any shared ones behind its elements' energies and its competing phases."]}}